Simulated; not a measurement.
{"formula": "Y3Mg3PdSi2", "space_group": "P-62m", "property": "electric field gradients and quadrupole couplings", "method": {"name": "r²SCAN", "program": "our DFT code", "known_error": "In our tests on 74 crystals, 83 quadrupole couplings of various elements lay typically 10% from the measured ones, and within 25% four times in five, though small ones can be far off."}, "notes": ["The gradients are for atoms at rest. Vzz is the tensor's principal value of largest size. A coupling is the size of eQVzz/h, for the isotope's tabulated quadrupole moment Q (Stone, IAEA, INDC(NDS)-0833, 2021).", "The gradient at Pd is what is left of large parts that cancel. In our repeats of gradients over 0.3 × 10²¹ V/m² that passed our other checks, our DFT code's and VASP's sizes differed by over a quarter at 3 of 36 sites of Pd and 12 of 55 of Pt."], "caution": "Some of these results are doubtful; see the notes after them.", "structure": {"cell": {"a": 7.252, "c": 4.245}, "sites": [["Y", "3f", 0.4181, 0, 0], ["Mg", "3g", 0.7577, 0, 0.5], ["Pd", "1a", 0, 0, 0], ["Si", "2d", "1/3", "2/3", 0.5]], "relaxed_in": "r²SCAN", "starting_structure": "a guess, made by putting other elements into another crystal's structure, and relaxing or resizing it with learned potentials"}, "values": {"sites": {"Y": {"Vzz_1e21_V_per_m2": -2.68, "asymmetry": 0.06}, "Mg": {"Vzz_1e21_V_per_m2": 0.9, "asymmetry": 0.8, "Vzz_axis": "at right angles to c", "isotope": "25Mg", "quadrupole_coupling_size_MHz": 4.35, "highest_NQR_line_MHz": 1.19}, "Pd": {"Vzz_1e21_V_per_m2": 6.43, "asymmetry": 0.0, "isotope": "105Pd", "quadrupole_coupling_size_MHz": 103, "highest_NQR_line_MHz": 30.8}, "Si": {"Vzz_1e21_V_per_m2": -1.74, "asymmetry": 0.0}}}, "ground_state": {"method": "r²SCAN", "program": "our DFT code", "energy_above_hull_meV_per_atom": 0, "magnetic_order": "none"}, "notes_on_the_results": {"notes": ["At Y, Pd and Si, a coarser mesh of k-points may change the gradient by up to a quarter, or by 0.04 × 10²¹ V/m² where it is small."]}, "run_times": {"this_property": ["Our DFT code, r²SCAN single point with electric field gradients (9 atoms, 2,736 k-points): 17 s on 16 vCPUs (AMD EPYC).", "Our DFT code, r²SCAN single point with electric field gradients (9 atoms, 1,215 k-points): 26 s on 4 vCPUs (AMD EPYC).", "Together these used 6.3 vCPU-minutes."]}}